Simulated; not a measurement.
{"step": "Al(CH3)Cl2* → AlCl2* + CH3*", "face": "CoAl(110)", "about": "Part of a network of reactions for the thermal atomic layer deposition of CoAl on itself. The slab was cut from the crystal at rev-vdW-DF2's lattice (a = 2.839 Å), and is 6.2 Å thick, with its lowest 50% of atoms held and Al and Co outermost. It's the face that NiAl and RhAl have lowest in rev-vdW-DF2, and its surface energy is 5% above that of CoAl's own lowest, (210), at the middle of the film's range of chemical potentials. In rev-vdW-DF2's tests of this slab with Cl, CO and an adatom, a finer k-mesh than the energies' moved an energy of adsorption by up to 0.02 eV (0.8%), a wider cell (where the site was the same) by 0.006 eV (0.3%), and more held layers by 0.04 eV (1.9%), where the percentages are of those energies' mean size. The clean slab has no moment in rev-vdW-DF2, but r²SCAN+rVV10 has a magnetic state that is 41 meV an atom lower, which isn't used.", "method": "Plane-wave PAW DFT in our DFT code. rev-vdW-DF2 made the structures and vibrations, from starts that learned potentials proposed, and r²SCAN+rVV10, optB88-vdW and RPBE are single points on those structures. optB88-vdW is close kin to rev-vdW-DF2, so their agreement shows little, and RPBE has no dispersion, so it binds large fragments too weakly. A star marks what is adsorbed. Each fragment is alone in its cell on a clean face, where a film that grows is crowded and rough. Energies are electronic, with no zero-point energy unless they say so. The slab is Al32Co32, with its lowest 32 atoms held, in a cell of 0.91 nm² by 22.5 Å, with a dipole correction. Its k-mesh is 2×2 shifted for structures and 3×3 shifted for energies, which are extrapolated from a Gaussian smearing of 0.2 eV. Each energy had a search for lower electronic states. rev-vdW-DF2's also tested for a magnet, and the other methods have spin only where it found one. Wavenumbers are with the slab held still, so by the reduced mass the stretch of a bond to one of its atoms is too low, by up to about half where that atom is much the lighter. Reactants and products are each at their lowest found, and apart, from runs that aren't among those timed here. Free molecules and solids were relaxed in rev-vdW-DF2 too, in cells and meshes of their own, and each method has one cutoff for them and the slab. Atoms count as bonded within 1.22 times the sum of their covalent radii plus 0.1 Å, and hollows of different stacking aren't told apart.", "search": "The learned potential PET-MAD began 36 scans and 80 guesses with the bonds half made, and refined the lowest. Another learned potential climbed from 32 copies of the lowest tops. DFT tried 1 of the lowest paths, and a lower one may exist. Moves between sites and conformers are taken to be faster than the step. One calculator jumped between all these structures, which is the likely cause of any warning on its trajectory's energy.", "known_errors": ["Against 15 barriers of small molecules on Ru, Rh, Ir and NiAl, derived from measurements (three are those of functionals that match molecular beams, one of them RPBE), the mean absolute error was 0.41 eV (46% of the mean size) in rev-vdW-DF2, 0.50 (55%) in r²SCAN+rVV10, 0.35 (39%) in optB88-vdW and 0.16 (18%) in RPBE. On average rev-vdW-DF2 put the 7 from the gas 0.56 eV (77%) too low, the 5 splittings on the surface 0.29 eV (31%) too low and the 3 recombinations 0.28 eV (22%) too high. In rev-vdW-DF2, 29 differences between them of over 0.2 eV (0.87 on average) were 58% off, and 86% had the right sign. So rev-vdW-DF2 missed our pass mark (0.2 eV and 25%, with differences under 50% off and 85% right in sign). RPBE met it. Trends between faces are barely tested. No measured case had a halogen, a precursor or a large ligand, or was on Mo or a silicide.", "In all 26 whole reactions that were checked against tabulated enthalpies (of metal halides, carbonyls and RuO₄), all four methods put the way from the gaseous precursor to the film too far uphill, by a mean 1.6 to 1.9 eV a molecule (47% to 57% of the mean size). Their spread doesn't show this error, and how it's shared among the steps is unknown.", "A random 162 steps were searched again on PET-MAD alone, about three times as hard and from another seed. In rev-vdW-DF2 its top was over 0.1 eV lower (about 14% of a typical barrier) in 24, and that much higher in 11. Only 10 of the lower ones were converged saddles that lead to the products, and those were at most 0.5 eV lower.", "As a test of the program alone, VASP made r²SCAN+rVV10 single points on the same structures for 1099 steps of smaller fragments without spin. Its barriers differed from our DFT code's by a mean 0.004 eV (0.6% of their mean size), and by at most 0.03."], "outcome": "The top is a saddle that was converged on DFT's forces, with a negative curvature along its mode. DFT relaxations from its two sides gave the structures before and after it. Those could stop at 0.05 eV/Å, so either may be a shelf and no true minimum.", "top_above_the_reactants_eV": {"rev-vdW-DF2": 0.48, "r²SCAN+rVV10": 0.3, "optB88-vdW": 0.6, "RPBE": 0.63, "range": "0.33 eV, 66% of their mean size (0.30 eV without RPBE)"}, "top_above_the_free_molecule_eV": {"rev-vdW-DF2": -1.28, "r²SCAN+rVV10": -1.59, "optB88-vdW": -1.17, "RPBE": -0.15, "range": "1.44 eV, 137% of their mean size (0.42 eV without RPBE)", "signs": "agree"}, "reaction_energy_eV": {"rev-vdW-DF2": -0.36, "r²SCAN+rVV10": -0.64, "optB88-vdW": -0.21, "RPBE": -0.24, "range": "0.43 eV, 119% of their mean size (0.43 eV without RPBE)", "signs": "agree"}, "rates": {"about": "By transition-state theory, at kT/h over the highest in free energy of the top and the two sides, with no tunnelling, diffusion or count of equivalent paths. Where two fragments meet, a constant is per site, and is to be multiplied by both coverages. The adsorbate's atoms vibrate harmonically on a rigid slab, with imaginary modes and those under 50 cm⁻¹ raised to that, which understates the entropy of what is loosely bound.", "°C": [200, 300, 400], "forward": {"rev-vdW-DF2_zero_point_change_to_the_top_eV": -0.03, "rev-vdW-DF2_prefactor_over_the_top_at_300_°C_per_s": "8.6e+11", "log10_rate_constant_per_s": {"rev-vdW-DF2": [7.1, 7.9, 8.5], "r²SCAN+rVV10": [9.0, 9.5, 9.9], "optB88-vdW": [5.9, 6.9, 7.7], "RPBE": [5.6, 6.7, 7.4], "range": [3.4, 2.8, 2.5], "range_without_RPBE": [3.1, 2.6, 2.2]}}, "backward": {"rev-vdW-DF2_zero_point_change_to_the_top_eV": 0.01, "rev-vdW-DF2_prefactor_over_the_top_at_300_°C_per_s": "4.3e+12", "log10_rate_constant_per_s": {"rev-vdW-DF2": [3.6, 5.2, 6.3], "r²SCAN+rVV10": [2.5, 4.3, 5.5], "optB88-vdW": [3.9, 5.4, 6.5], "RPBE": [3.3, 4.9, 6.1], "range": [1.4, 1.1, 1.0], "range_without_RPBE": [1.4, 1.1, 1.0]}}, "from_the_gas": {"about": "Of an ideal gas that is trapped at every collision, and then either leaves or takes this step, on 15 sites a nm².", "collisions_per_site_and_s_at_10_Pa": [7600.0, 6900.0, 6400.0], "log10_chance_per_collision": {"rev-vdW-DF2": [0.0, 0.0, 0.0], "r²SCAN+rVV10": [0.0, 0.0, 0.0], "optB88-vdW": [0.0, 0.0, 0.0], "RPBE": [-3.8, -4.0, -4.1], "range": [3.8, 4.0, 4.1], "range_without_RPBE": [0.0, 0.0, 0.0]}}}, "in_rev-vdW-DF2": {"apart": {"Al(CH3)Cl2*": "Al to 1 Al and 1 Co; Cl to 1 Al; Cl to 1 Co", "AlCl2*": "Al to 2 Al and 1 Co; Cl to 1 Co", "CH3*": "C to 1 Al and 2 Co"}, "along_the_path": {"before": {"eV_against_the_top_on_the_structures_mesh": -0.09, "parting_Al1–C2_Å": 2.08, "bonded": "Al to 1 Al and 2 Co; C to 1 Co; Cl to 1 Co"}, "top": {"eV_against_the_top_on_the_structures_mesh": 0.0, "parting_Al1–C2_Å": 2.26, "bonded": "Al to 1 Al and 2 Co; C to 1 Co; Cl to 1 Co"}, "after": {"eV_against_the_top_on_the_structures_mesh": -0.38, "parting_Al1–C2_Å": 2.96, "bonded": "Al to 2 Al and 2 Co; C to 1 Al and 2 Co; H to 1 Co; Cl to 1 Al and 1 Co"}}, "at_the_top": {"bonds_to_the_slab_Å": {"Al1–Co(s)": [2.3, 2.62], "Al1–Al(s)": [2.65], "C2–Co(s)": [2.15], "Cl6–Co(s)": [2.52]}, "own_bonds_Å": {"Al1–C2": 2.26, "C2–H3": 1.12, "C2–H4": 1.13, "C2–H5": 1.11, "Al1–Cl6": 2.22, "Al1–Cl7": 2.13}, "bader_charge_e": -0.14, "bader_charges_e": {"Al1": 1.93, "C2": -0.57, "H3": 0.03, "H4": 0.01, "H5": 0.01, "Cl6": -0.75, "Cl7": -0.8}, "work_function_eV": {"clean": 5.0, "with_it": 5.03}, "d_band_centre_of_the_bonded_atoms_when_clean_eV": -0.72, "largest_move_of_a_slab_atom_Å": 0.24, "wavenumbers_cm-1": "128i 46 54 64 101 134 172 193 234 255 362 403 497 625 721 1249 1352 1394 2594 2799 2915", "structure_Å": "Al1 0.00 0.00 1.93; C2 0.49 2.21 1.93; H3 0.90 1.73 2.85; H4 1.31 2.97 1.79; H5 -0.39 2.78 2.28; Cl6 -2.00 -0.83 2.40; Cl7 1.26 -0.77 3.47; Al(s) 1.16 -1.19 -0.14; Co(s) -1.34 -1.14 -0.01; Co(s) 0.33 1.24 0.02"}}, "notes": ["No barrier was sought between the gas and its adsorbed state."], "run_times": ["a search for a fragment's poses with the learned potential PET-MAD (71 atoms): 596 s on 16 vCPUs (AMD EPYC).", "a search for a step's saddles with the learned potential PET-MAD (71 atoms): 2,763 s on 16 vCPUs (AMD EPYC).", "rev-vdW-DF2 search for a saddle and its ends in our DFT code, with the learned potential PET-MAD choosing the steps, 2 runs (71 atoms): 115 to 323 s each on 16 vCPUs (AMD EPYC).", "rev-vdW-DF2 relaxation of a slab in our DFT code (64 atoms): 17 s on 16 vCPUs (AMD EPYC).", "rev-vdW-DF2 single point on a slab in our DFT code, with a search for lower electronic states, 3 runs (64 to 71 atoms): 11 to 522 s each on 16 vCPUs (AMD EPYC).", "r²SCAN+rVV10 single point on a slab in our DFT code, with a search for lower electronic states, 2 runs (64 to 71 atoms): 62 to 80 s each on 16 vCPUs (AMD EPYC).", "optB88-vdW single point on a slab in our DFT code, with a search for lower electronic states, 2 runs (64 to 71 atoms): 23 to 43 s each on 16 vCPUs (AMD EPYC).", "RPBE single point on a slab in our DFT code, with a search for lower electronic states, 2 runs (64 to 71 atoms): 15 to 27 s each on 16 vCPUs (AMD EPYC).", "searches for saddles and their ends with a learned potential, and not DFT (71 atoms): 28 s on one shared H100.", "rev-vdW-DF2 force constants of an adsorbate by finite differences in our DFT code, 2 runs (71 atoms): 213 to 314 s each on 16 vCPUs (AMD EPYC)."]}